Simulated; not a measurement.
{"formula": "Cu2CoSiS4", "space_group": "I-42m", "property": "refractive index and optical absorption", "method": {"name": "r²SCAN by independent particles, moved to HSE06's gap, without excitons, local fields, phonons or spin–orbit coupling", "program": "dft", "known_error": "We have no test on magnets, and in our tests on 54 other crystals with direct gaps over 1.2 eV, it missed the refractive index measured below the gap by 3% on average."}, "notes": ["HSE06 can open a false gap in a magnetic chalcogenide, pnictide or intermetallic compound of V, Cr, Fe, Co or Ni that is really a metal, or make a real gap far too wide: in one of our tests three times the measured one.", "The onsets share the error of HSE06's gap. In our tests on 44 magnetic insulators of 3d metals, HSE06 missed the measured gap, mostly an edge of absorption, by 0.7 eV on average, and was usually too wide.", "The remaining notes are on the crystal's structure and ground state.", "r²SCAN can choose the wrong magnetic order, or give one to a crystal that really has none."], "caution": "Some of these results are doubtful; see the notes after them.", "values": {"refractive_index_at_long_wavelengths": 2.66, "electronic_permittivity": 7.06, "refractive_index_at_589_nm": 3.02, "refractive_index_at_589_nm_by_polarisation": {"across c": 2.98, "along c": 3.08}, "birefringence_at_long_wavelengths": 0.08, "birefringence_at_589_nm": 0.114, "abbe_number": null, "onset_of_direct_absorption_at_1_per_μm_eV": 2.29, "onset_above_band_gap_eV": 0.32, "onset_of_direct_absorption_at_10_per_μm_eV": 2.52, "direct_absorption_at_589_nm_per_μm": 0, "efficiency_of_an_ideal_solar_cell_0.5_μm_thick_by_direct_absorption_percent": 13.6}, "structure": {"cell": {"a": 5.195, "c": 10.418}, "sites": [["Cu", "4d", 0, 0.5, 0.25], ["Co", "2a", 0, 0, 0], ["Si", "2b", 0, 0, 0.5], ["S", "8i", 0.2376, 0.2376, 0.3785]], "relaxed_in": "r²SCAN", "starting_structure": "a measured one from the Crystallography Open Database"}, "ground_state": {"method": "r²SCAN", "program": "dft", "energy_above_hull_meV_per_atom": 0, "magnetic_order": "antiferromagnetic"}, "notes_on_the_results": {"notes": ["Every transition is moved up by 1.44 eV, which makes the least direct gap 2.29 eV, as in HSE06. The band gap in HSE06 is 1.97 eV, and without phonons nothing is absorbed between the two.", "The transition across r²SCAN's least direct gap is weak: its Kane energy 2|p|²/m is 0.06 eV, as a mean over polarisations (0.08 across c and 0.00 along c). No transition at that point up to 3.0 eV higher has a mean Kane energy of 1 eV.", "The polarisations' onsets lie close together: their spread, from where one reaches 1 per μm to where all do, is 0.07 eV.", "Up to 9 eV, the mean ε₂, smoothed, has peaks of 6.0 at 3.0 eV and 9.2 at 6.2 eV.", "The mean index rises by 0.6802 from 656 to 486 nm, for an Abbe number of 3.0, which doesn't count, since the crystal absorbs at or near those wavelengths.", "Sunlight (AM1.5G) offers 15.2 mA/cm² above the band gap of 1.97 eV, of which a film 500 nm thick on a mirror, with no reflection at its front, absorbs 8.9. With only the radiative loss of a perfect absorber with that gap, a film's efficiency would be 13.6%. That counts only direct absorption. With so indirect a gap a real film also absorbs with a phonon's help, as silicon does, and could be far more efficient. That is as uncertain as the absorption near the edge.", "The shift exceeds the gap that it corrects, so the strength of the absorption near the edge is uncertain. Where that absorption is strong, the index is uncertain too, even at long wavelengths. In a magnet one shift for all transitions is crude, and those within an ion's own shell, which colour many such crystals, are missing.", "The order of its spins splits polarisations that the given structure makes alike, so the spread of the onsets is unsure, and the birefringence may owe something to that order.", "The remaining notes are on the crystal's structure and ground state.", "Without a U, the gap in r²SCAN of a compound with moments on an open d shell can be several times too narrow."]}, "run_times": {"this_property": ["HSE06 single point with band energies (16 atoms, 30 k-points, bands at 5 k-points, spin-polarised): 9.8 min on 16 vCPUs (AMD EPYC).", "r²SCAN single point with independent-particle optics, 2 runs (16 atoms, 144 k-points, spin-polarised): 56 s (1 k-point for the optics, 32 empty bands) and 9.4 min (67 empty bands) on 16 vCPUs (AMD EPYC).", "Together these used 5.4 vCPU-hours."]}}